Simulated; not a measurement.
{"formula": "La3CuSnS7", "space_group": "P6_3", "property": "vacancy", "of": {"defect": "Cu vacancy", "charge": 0}, "method": {"name": "r²SCAN supercell, relaxed in a fixed cell", "program": "dft", "known_error": "In 25 pure metals the vacancy's energy was 0.3 eV from the measured one on average and up to 1.1 eV off, and five vacancies other than O's in compounds with a gap were 0.2 to 1.1 eV too low; no alloy or metallic compound was checked, and of magnetic compounds only two oxides, whose O vacancies were 0.3 and 0.9 eV too high."}, "notes": ["It is in a supercell of 72 atoms that repeats every 10.3 Å.", "In the compound the chemical potential of Cu is at most its element's, and wherever it is lower, the vacancy costs less by as much.", "This functional tends to spread holes that may really be localised, with a distortion and a deep level, and no starting structure was made to localise a single one.", "Only the neutral defect was calculated, though in a crystal with a gap a charged one may cost less.", "The values leave out spin–orbit coupling.", "The remaining notes are on the crystal's structure and ground state.", "r²SCAN puts Cu's and Ag's filled d levels too high, so such a compound's gap is typically 0.6 to 1.1 eV too narrow, and can close."], "caution": "Some of these results are doubtful; see the notes after them.", "values": {"formation_energy_with_its_atom_put_in_its_element_eV": 1.66, "the_same_with_no_atom_moved_eV": 1.98, "element_as": "fcc Cu (space group Fm-3m)", "change_of_net_moment_muB": null}, "structure": {"cell": {"a": 10.334, "c": 6.137}, "sites": [["La", "6c", 0.1352, 0.3569, 0], ["Cu", "2a", 0, 0, 0.0492], ["Sn", "2b", "1/3", "2/3", 0.4246], ["S", "2b", "1/3", "2/3", 0.8091], ["S", "6c", 0.0917, 0.5743, 0.2602], ["S", "6c", 0.0962, 0.2489, 0.5345]], "relaxed_in": "r²SCAN", "starting_structure": "a calculated one from the Materials Project"}, "ground_state": {"method": "r²SCAN", "program": "dft", "energy_above_hull_meV_per_atom": 0, "magnetic_order": "none"}, "notes_on_the_results": {"notes": ["Relaxing moves the nearest atoms: 3 S by 0.16 Å outwards.", "It has no moment in this cell, where both spins share an odd number of electrons equally, though a lone vacancy would have at least one unpaired. The crystal's gap in r²SCAN is 2.11 eV, and the vacancy leaves 1.0 holes in the valence band or near it. Electrons or holes crowd the band of so small a cell, and an estimate of that, 0.10 eV, has been taken off the energy. Even so, the vacancy's energy can lie 0.5 eV from a lone one's.", "A learned potential (PET-OMat) gave DFT its first guess, and found no other low minimum by pushing the atoms around this vacancy. A further starting structure for DFT had a new bond between two of the vacancy's anions. That gave no clearly lower form."]}, "run_times": {"this_property": ["The learned potential PET-OMat, relaxations of a supercell with a vacancy (71 atoms, 1 defect position): 31 s on 16 vCPUs (AMD EPYC).", "r²SCAN relaxation in a fixed cell, 3 runs (4 k-points): from 17 s (71 atoms, 5 steps) to 60 s (71 atoms, 10 steps) on 16 vCPUs (AMD EPYC), summing to 1.7 min.", "r²SCAN single point, 5 runs (71 atoms): from 32 s to 61 s (both of those: 4 k-points, spin-polarised) on 16 vCPUs (AMD EPYC), summing to 3.4 min.", "r²SCAN single point, 3 runs: from 13 s (24 atoms, 12 k-points) to 36 s (71 atoms, 4 k-points) on 4 vCPUs, summing to 78 s.", "Together these used 95 vCPU-minutes.", "Its runs, timed or not, include those on the perfect crystal, but not any shared ones behind its element's energy."]}}